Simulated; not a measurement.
{"formula": "Ag12Au6Al", "space_group": "R-3", "property": "plasma frequency and Fermi velocity", "method": {"name": "r²SCAN", "program": "The DFT code and BoltzTraP2 26.3.1", "known_error": "In our tests on 28 metals, its plasma frequencies missed the measured ones by 13% in the median and were mostly too high, most of all in the magnets Fe and FeSn, at 1.7 and 2.6 times the measured."}, "notes": ["BoltzTraP2 interpolated the bands from 2256 irreducible k-points. The sums over the Fermi surface are at 300 K, without spin–orbit coupling. The plasma frequency is Drude's, unscreened. All electrons are taken to have one mean free path λ, which isn't calculated. Correlations that make electrons heavier are left out."], "structure": {"cell": {"a": 9.804, "c": 12.184}, "sites": [["Ag", "18f", 0.0355, 0.1826, 0.8081], ["Ag", "18f", 0.0639, 0.8532, 0.4115], ["Au", "18f", 0.0326, 0.4411, 0.7066], ["Al", "3a", 0, 0, 0]], "relaxed_in": "r²SCAN", "starting_structure": "a calculated one from the Alexandria database"}, "values": {"plasma_frequency_eV": 5.58, "rms_fermi_velocity_1e5_m_per_s": 8.65, "resistivity_times_mean_free_path_1e-16_ohm_m2": 14.5, "lowest_plasma_frequency_eV": 4.81, "highest_plasma_frequency_eV": 5.92, "resistivity_times_mean_free_path_along_best_axis_1e-16_ohm_m2": 13.0, "resistivity_times_mean_free_path_along_worst_axis_1e-16_ohm_m2": 19.1}, "ground_state": {"method": "r²SCAN", "program": "dft", "energy_above_hull_meV_per_atom": 52, "magnetic_order": "none"}, "notes_on_the_results": {"notes": ["The plasma frequency is 5.92 eV in the ab plane and 4.81 along c, with a root mean square of 5.58. On their own k-mesh, these sums have 0.28 states per eV and atom at the Fermi level.", "The resistivity times λ is 13.0 × 10⁻¹⁶ Ω m² in the ab plane and 19.1 along c, with a harmonic mean of 14.5."]}, "run_times": {"this_property": ["r²SCAN single point with band energies, 16 runs (19 atoms, 128 k-points): from 33 s (bands at 46 k-points) to 2.4 min (bands at 297 k-points) on 16 vCPUs (Intel Xeon), summing to 22 min.", "BoltzTraP2, band interpolation and Boltzmann transport, 5 runs (19 atoms): from 10 s (6 bands, 46 irreducible k-points) to 45 s (7 bands, 2,256 irreducible k-points) on 4 vCPUs (AMD EPYC), summing to 1.8 min.", "Together these used 5.9 vCPU-hours."]}}